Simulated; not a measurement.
{"material": "amorphous Ta₀.₇Si₀.₃O₁.₄₃N₀.₆₁ on InAlAs₂", "family": "amorphous insulators on silicon, germanium and other cubic channels", "design": {"channel": "InAlAs2", "host": "Ta", "guest": "Si", "share": 0.3, "nitrogen": 0.3}, "what": "one periodic stack of amorphous Ta₀.₇Si₀.₃O₁.₄₃N₀.₆₁ and InAlAs₂(001), with two interfaces", "formula": "Al24In24Ta33As40N31O76Si14", "method": "A stack is periodic, with two abrupt interfaces on InAlAs₂(001), and has no native oxide, interlayer, hydrogen or fixed charge. Both of the channel's faces end in Al and In. The insulator has just enough extra anions to take the electrons of the faces' cut bonds. The channel is an unstrained, ordered cell of eight atoms, and not a random alloy. The insulator was melted and quenched between the faces by the learned potential PET-MAD, with every mass set to 25 u, under restraints that keep the channel whole, its back bonds free of anions, the anions apart and the film unpolarised. Then r²SCAN relaxed it for up to about eight steps at one k-point, with the channel's inner planes held, and lined up the two sides by the potentials at their atoms. The insulator's edges are medians over 6 cells of the glass alone, which PET-MAD quenched and r²SCAN relaxed. They are from PBE0 with 1/ε∞ of exact exchange, in one snapshot of PET-MAD's zero-point and 300 K vibrations. The channel's edges are HSE06's at r²SCAN's lattice, with the valence edge raised as spin–orbit coupling raises r²SCAN's. The code is our DFT code, but for the channel's lattice and spin–orbit shift and the glass's ε∞, which are VASP's.", "check_against_measurements": {"summary": "This method failed its check, against internal photoemission from one group on 12 channels and photoemission from seven groups on silicon. Between channels, a change in the insulator's conduction edge over the channel's valence edge was 0.68 eV off (root mean square), where 0.5 was allowed and predicting no change gives 0.70. A change of insulator was 0.69 eV off for electrons, against 0.64, and 0.87 for holes, against 0.92. Without silica, both were about twice as far off as predicting no change. Against internal photoemission, the conduction edges of insulators other than silica lay 0.5 eV too low on silicon, on average, and 0.5 eV too high on germanium. Barriers for holes were 0.7 eV too high on average, and Al₂O₃'s and HfO₂'s on silicon 0.9 to 2.3 eV too high. Nine of the alloy channels weren't compared, SiGe among them. The channel's gap, which the barrier for electrons subtracts, is unchecked, as are the density, the permittivity and the bonds.", "properties": {}}, "caveats": ["The potential feels no long-range field, and it sets where the ions near the interface end up, and so the interface's dipole. Melting eight pairs again in r²SCAN moved their mean barriers by up to 0.7 eV, and the standard errors leave that out.", "A stack has a gap if r²SCAN gives it over 0.3 eV at its one k-point. The others are averaged in, and the mean is unsound if they are the majority.", "By our own rule, a cell is partly crystallised if its cations' strongest Bragg peak is over half a perfect crystal's. Glassy ones have 0.15 to 0.4 of it, and some lie between.", "The hybrid's gaps of these glasses can miss those of real films by about 2 eV either way. Silica's is 9.9 eV against a measured 8.9 (Afanas'ev and Stesmans, 2000)."], "this_stack": {"electron_barrier_ev": 0.833, "hole_barrier_ev": 2.134, "r2scan_gap_at_one_k_point_ev": 1.632}, "mean_of_all_stacks": {"electron_barrier_ev": 0.884, "hole_barrier_ev": 2.088, "percent_with_a_gap": 100.0}, "partly_crystallised": false, "strongest_bragg_peak_of_the_cations": 0.263, "mean_atom_of_the_channel_faces": {"bonds_to_insulator_anions": 2.188, "bonds_to_insulator_cations": 0.25, "bonds_along_the_face": 0.0, "share_with_under_four_bonds": 0.0}, "largest_force_left_ev_angstrom": 0.105, "quench_ps": 13.8, "structure_from_learned_potential": {"lattice_angstrom": [[11.771, 0.0, 0.0], [0.0, 11.771, 0.0], [0.0, 0.0, 33.091]], "sites_fractional": [["Al", 0.0571, 0.0422, 0.4579], ["In", 0.2655, 0.2384, 0.4371], ["Al", 0.011, 0.4557, 0.4645], ["In", 0.2774, 0.7841, 0.4398], ["Al", 0.5386, 0.9754, 0.4487], ["In", 0.7149, 0.2221, 0.4296], ["Al", 0.499, 0.5162, 0.4379], ["In", 0.7448, 0.7247, 0.4437], ["As", 0.1159, 0.3751, 0.404], ["As", 0.3993, 0.1102, 0.3971], ["As", 0.1081, 0.8883, 0.4068], ["As", 0.3831, 0.6362, 0.395], ["As", 0.6048, 0.3817, 0.3943], ["As", 0.9026, 0.1273, 0.4052], ["As", 0.6326, 0.866, 0.3969], ["As", 0.9039, 0.6167, 0.4043], ["Al", 0.0018, 0.2534, 0.3565], ["In", 0.2466, 0.0016, 0.356], ["Al", 0.9964, 0.7523, 0.3586], ["In", 0.2471, 0.4994, 0.3558], ["Al", 0.4942, 0.247, 0.3536], ["In", 0.7624, 0.0045, 0.3563], ["Al", 0.5056, 0.7543, 0.3534], ["In", 0.7583, 0.5098, 0.3568], ["As", 0.1142, 0.125, 0.3113], ["As", 0.3858, 0.375, 0.3113], ["As", 0.1142, 0.625, 0.3113], ["As", 0.3858, 0.875, 0.3113], ["As", 0.6142, 0.125, 0.3113], ["As", 0.8858, 0.375, 0.3113], ["As", 0.6142, 0.625, 0.3113], ["As", 0.8858, 0.875, 0.3113], ["Al", 0.0, 0.0, 0.2668], ["In", 0.25, 0.25, 0.2668], ["Al", 0.0, 0.5, 0.2668], ["In", 0.25, 0.75, 0.2668], ["Al", 0.5, 0.0, 0.2668], ["In", 0.75, 0.25, 0.2668], ["Al", 0.5, 0.5, 0.2668], ["In", 0.75, 0.75, 0.2668], ["As", 0.1142, 0.375, 0.2223], ["As", 0.3858, 0.125, 0.2223], ["As", 0.1142, 0.875, 0.2223], ["As", 0.3858, 0.625, 0.2223], ["As", 0.6142, 0.375, 0.2223], ["As", 0.8858, 0.125, 0.2223], ["As", 0.6142, 0.875, 0.2223], ["As", 0.8858, 0.625, 0.2223], ["Al", 0.0, 0.25, 0.1779], ["In", 0.25, 0.0, 0.1779], ["Al", 0.0, 0.75, 0.1779], ["In", 0.25, 0.5, 0.1779], ["Al", 0.5, 0.25, 0.1779], ["In", 0.75, 0.0, 0.1779], ["Al", 0.5, 0.75, 0.1779], ["In", 0.75, 0.5, 0.1779], ["As", 0.1142, 0.125, 0.1334], ["As", 0.3858, 0.375, 0.1334], ["As", 0.1142, 0.625, 0.1334], ["As", 0.3858, 0.875, 0.1334], ["As", 0.6142, 0.125, 0.1334], ["As", 0.8858, 0.375, 0.1334], ["As", 0.6142, 0.625, 0.1334], ["As", 0.8858, 0.875, 0.1334], ["Al", 0.0037, 0.9996, 0.0895], ["In", 0.2522, 0.2475, 0.0899], ["Al", 0.9945, 0.5057, 0.0917], ["In", 0.2504, 0.7515, 0.0852], ["Al", 0.4978, 0.0022, 0.0898], ["In", 0.7467, 0.2581, 0.0852], ["Al", 0.496, 0.5078, 0.0867], ["In", 0.7422, 0.7577, 0.0924], ["As", 0.1219, 0.3907, 0.0514], ["As", 0.3722, 0.1122, 0.0449], ["As", 0.1062, 0.8757, 0.0419], ["As", 0.3975, 0.6417, 0.0361], ["As", 0.6055, 0.3878, 0.039], ["As", 0.9058, 0.1367, 0.0436], ["As", 0.6092, 0.8766, 0.0477], ["As", 0.8739, 0.6286, 0.0513], ["Al", 0.0394, 0.2613, 0.0026], ["In", 0.2152, 0.021, 0.9934], ["Al", 0.9789, 0.7458, 0.0024], ["In", 0.2703, 0.4855, 0.0022], ["Al", 0.4718, 0.2529, 0.003], ["In", 0.7886, 0.9707, 0.016], ["Al", 0.5074, 0.7761, 0.9822], ["In", 0.7155, 0.5597, 0.0016], ["O", 0.9706, 0.3473, 0.9685], ["Si", 0.7553, 0.6688, 0.7492], ["O", 0.8908, 0.7241, 0.6413], ["N", 0.5798, 0.1206, 0.6395], ["O", 0.6873, 0.3656, 0.7801], ["N", 0.3856, 0.2896, 0.6573], ["Ta", 0.7456, 0.8063, 0.938], ["Ta", 0.8085, 0.4046, 0.7447], ["O", 0.715, 0.836, 0.5954], ["O", 0.7997, 0.7491, 0.7114], ["O", 0.4044, 0.4729, 0.476], ["N", 0.5035, 0.3001, 0.823], ["O", 0.1775, 0.4278, 0.9471], ["O", 0.2097, 0.7657, 0.5864], ["O", 0.4797, 0.9267, 0.9708], ["Ta", 0.1392, 0.0057, 0.6957], ["Ta", 0.4123, 0.13, 0.6568], ["O", 0.3245, 0.9339, 0.5432], ["Ta", 0.2239, 0.2996, 0.675], ["O", 0.121, 0.2643, 0.6342], ["O", 0.8365, 0.5686, 0.7731], ["N", 0.9799, 0.9073, 0.6094], ["O", 0.863, 0.2476, 0.7531], ["O", 0.8151, 0.4506, 0.6206], ["Ta", 0.2918, 0.9016, 0.6033], ["Ta", 0.5183, 0.273, 0.8764], ["O", 0.1683, 0.3607, 0.7258], ["Ta", 0.0629, 0.7476, 0.6144], ["Ta", 0.6353, 0.9827, 0.8525], ["O", 0.4839, 0.455, 0.7576], ["O", 0.8389, 0.5274, 0.9575], ["O", 0.0459, 0.6288, 0.9779], ["O", 0.1512, 0.3021, 0.802], ["O", 0.0608, 0.5831, 0.4857], ["Ta", 0.9824, 0.9452, 0.5501], ["O", 0.7134, 0.1012, 0.8192], ["O", 0.4447, 0.7258, 0.9376], ["Si", 0.5309, 0.536, 0.7213], ["O", 0.3352, 0.0708, 0.6094], ["O", 0.1583, 0.9716, 0.7536], ["O", 0.4654, 0.6586, 0.7129], ["Ta", 0.5743, 0.1571, 0.5104], ["Ta", 0.8091, 0.1113, 0.7751], ["N", 0.7897, 0.9681, 0.6624], ["O", 0.1584, 0.2008, 0.9793], ["O", 0.9729, 0.1205, 0.5847], ["N", 0.6695, 0.5678, 0.7295], ["N", 0.6563, 0.0827, 0.5605], ["Ta", 0.7828, 0.3918, 0.5166], ["O", 0.0403, 0.6306, 0.5767], ["O", 0.0472, 0.8132, 0.529], ["O", 0.5246, 0.8574, 0.5545], ["Ta", 0.2392, 0.0432, 0.9001], ["O", 0.862, 0.4568, 0.4754], ["O", 0.7613, 0.7637, 0.7856], ["Ta", 0.9887, 0.4983, 0.9505], ["Ta", 0.343, 0.4137, 0.5226], ["N", 0.9009, 0.5443, 0.6992], ["O", 0.5968, 0.6279, 0.8917], ["Ta", 0.4087, 0.8071, 0.5153], ["Ta", 0.3998, 0.4609, 0.6349], ["O", 0.6153, 0.5856, 0.4605], ["Ta", 0.134, 0.6586, 0.5271], ["O", 0.4098, 0.8393, 0.6321], ["N", 0.596, 0.8619, 0.6773], ["Si", 0.9329, 0.9633, 0.6567], ["Si", 0.1183, 0.3988, 0.7688], ["N", 0.6146, 0.86, 0.9002], ["N", 0.2637, 0.7292, 0.5028], ["O", 0.8743, 0.8352, 0.979], ["O", 0.2011, 0.08, 0.4757], ["O", 0.8882, 0.9717, 0.7733], ["O", 0.5575, 0.1656, 0.9722], ["N", 0.1628, 0.9605, 0.9366], ["N", 0.2432, 0.1333, 0.6871], ["O", 0.1809, 0.0471, 0.8308], ["Ta", 0.0181, 0.2243, 0.5353], ["O", 0.2263, 0.5108, 0.5361], ["Ta", 0.8898, 0.843, 0.8098], ["O", 0.8022, 0.9073, 0.8487], ["O", 0.6159, 0.3977, 0.891], ["N", 0.8846, 0.3313, 0.557], ["O", 0.0089, 0.7194, 0.7537], ["N", 0.6589, 0.7185, 0.9727], ["Ta", 0.9974, 0.595, 0.7873], ["O", 0.5101, 0.4681, 0.6784], ["O", 0.7054, 0.7273, 0.5078], ["O", 0.5858, 0.5161, 0.824], ["Si", 0.5655, 0.3948, 0.5575], ["N", 0.6487, 0.6537, 0.6491], ["O", 0.0528, 0.8771, 0.817], ["O", 0.98, 0.424, 0.7704], ["N", 0.1875, 0.9356, 0.6466], ["O", 0.7034, 0.0765, 0.7345], ["O", 0.4899, 0.659, 0.5211], ["O", 0.1558, 0.9992, 0.5681], ["O", 0.5167, 0.3144, 0.5197], ["O", 0.9534, 0.1568, 0.8245], ["Si", 0.6655, 0.1689, 0.6021], ["O", 0.362, 0.3328, 0.9808], ["N", 0.7414, 0.3761, 0.6947], ["O", 0.9854, 0.5344, 0.8946], ["Ta", 0.671, 0.9199, 0.5461], ["Ta", 0.2626, 0.0948, 0.5293], ["Si", 0.6446, 0.5194, 0.868], ["Ta", 0.9682, 0.6983, 0.6944], ["O", 0.3324, 0.1276, 0.9363], ["O", 0.4344, 0.7506, 0.8572], ["Ta", 0.7392, 0.8016, 0.6488], ["N", 0.6547, 0.3119, 0.5844], ["O", 0.2865, 0.8624, 0.8078], ["N", 0.5662, 0.1064, 0.888], ["N", 0.6563, 0.4953, 0.5352], ["O", 0.8344, 0.9177, 0.5348], ["Ta", 0.763, 0.5189, 0.6703], ["O", 0.7813, 0.5328, 0.8641], ["Ta", 0.2501, 0.284, 0.9354], ["O", 0.7929, 0.204, 0.6211], ["N", 0.1532, 0.2066, 0.8911], ["N", 0.5734, 0.1317, 0.4544], ["O", 0.423, 0.1146, 0.5241], ["Si", 0.169, 0.9311, 0.7998], ["Ta", 0.5045, 0.7232, 0.6618], ["N", 0.1676, 0.2052, 0.5596], ["O", 0.7215, 0.2585, 0.4956], ["Ta", 0.6379, 0.0194, 0.6845], ["N", 0.1029, 0.6849, 0.6643], ["O", 0.2494, 0.4566, 0.6509], ["N", 0.948, 0.6773, 0.8337], ["N", 0.4342, 0.4289, 0.5761], ["O", 0.3495, 0.9467, 0.8763], ["N", 0.0155, 0.0818, 0.6668], ["Si", 0.5166, 0.7408, 0.8967], ["O", 0.0415, 0.3306, 0.4939], ["O", 0.8417, 0.7159, 0.9052], ["Si", 0.5611, 0.4059, 0.7951], ["O", 0.9911, 0.8816, 0.6925], ["Si", 0.7987, 0.3295, 0.5995], ["O", 0.2894, 0.2764, 0.5004], ["Si", 0.6166, 0.6211, 0.5094], ["Ta", 0.0993, 0.1866, 0.8365], ["Ta", 0.5682, 0.0311, 0.9428], ["O", 0.3764, 0.3172, 0.8986], ["Si", 0.8863, 0.616, 0.8748], ["O", 0.4751, 0.0537, 0.7017], ["Si", 0.3974, 0.873, 0.838], ["O", 0.409, 0.62, 0.6303], ["N", 0.9953, 0.0783, 0.5074], ["N", 0.4256, 0.8756, 0.465], ["Ta", 0.1091, 0.106, 0.6141], ["N", 0.519, 0.9343, 0.8214], ["O", 0.6291, 0.9622, 0.4929], ["O", 0.1485, 0.5258, 0.7864], ["O", 0.7185, 0.9792, 0.955]]}, "structure_after_r2scan": {"lattice_angstrom": [[11.771, 0.0, 0.0], [0.0, 11.771, 0.0], [0.0, 0.0, 33.091]], "sites_fractional": [["Al", 0.0579, 0.0325, 0.4575], ["In", 0.2665, 0.2316, 0.4375], ["Al", 0.0133, 0.4386, 0.4655], ["In", 0.2766, 0.7747, 0.4392], ["Al", 0.5358, 0.9684, 0.4493], ["In", 0.7141, 0.2138, 0.4304], ["Al", 0.5035, 0.5069, 0.4372], ["In", 0.7449, 0.7151, 0.4444], ["As", 0.1174, 0.3683, 0.4042], ["As", 0.3997, 0.1057, 0.3972], ["As", 0.1084, 0.8809, 0.4061], ["As", 0.3868, 0.63, 0.3952], ["As", 0.6085, 0.3742, 0.3937], ["As", 0.9034, 0.1238, 0.4057], ["As", 0.6338, 0.8595, 0.3981], ["As", 0.9055, 0.6129, 0.4048], ["Al", 0.0006, 0.2506, 0.3565], ["In", 0.2456, 0.9997, 0.3561], ["Al", 0.9944, 0.7491, 0.3582], ["In", 0.2466, 0.4974, 0.3561], ["Al", 0.4926, 0.2443, 0.3534], ["In", 0.7607, 0.0014, 0.357], ["Al", 0.5049, 0.7525, 0.3535], ["In", 0.7585, 0.5084, 0.3569], ["As", 0.1142, 0.125, 0.3113], ["As", 0.3858, 0.375, 0.3113], ["As", 0.1142, 0.625, 0.3113], ["As", 0.3858, 0.875, 0.3113], ["As", 0.6142, 0.125, 0.3113], ["As", 0.8858, 0.375, 0.3113], ["As", 0.6142, 0.625, 0.3113], ["As", 0.8858, 0.875, 0.3113], ["Al", 0.0, 0.0, 0.2668], ["In", 0.25, 0.25, 0.2668], ["Al", 0.0, 0.5, 0.2668], ["In", 0.25, 0.75, 0.2668], ["Al", 0.5, 0.0, 0.2668], ["In", 0.75, 0.25, 0.2668], ["Al", 0.5, 0.5, 0.2668], ["In", 0.75, 0.75, 0.2668], ["As", 0.1142, 0.375, 0.2223], ["As", 0.3858, 0.125, 0.2223], ["As", 0.1142, 0.875, 0.2223], ["As", 0.3858, 0.625, 0.2223], ["As", 0.6142, 0.375, 0.2223], ["As", 0.8858, 0.125, 0.2223], ["As", 0.6142, 0.875, 0.2223], ["As", 0.8858, 0.625, 0.2223], ["Al", 0.0, 0.25, 0.1779], ["In", 0.25, 0.0, 0.1779], ["Al", 0.0, 0.75, 0.1779], ["In", 0.25, 0.5, 0.1779], ["Al", 0.5, 0.25, 0.1779], ["In", 0.75, 0.0, 0.1779], ["Al", 0.5, 0.75, 0.1779], ["In", 0.75, 0.5, 0.1779], ["As", 0.1142, 0.125, 0.1334], ["As", 0.3858, 0.375, 0.1334], ["As", 0.1142, 0.625, 0.1334], ["As", 0.3858, 0.875, 0.1334], ["As", 0.6142, 0.125, 0.1334], ["As", 0.8858, 0.375, 0.1334], ["As", 0.6142, 0.625, 0.1334], ["As", 0.8858, 0.875, 0.1334], ["Al", 0.0034, 0.9971, 0.0894], ["In", 0.2532, 0.2459, 0.09], ["Al", 0.9959, 0.5036, 0.0909], ["In", 0.2511, 0.7487, 0.0856], ["Al", 0.499, 0.0007, 0.0892], ["In", 0.7469, 0.2554, 0.0858], ["Al", 0.4965, 0.5047, 0.0866], ["In", 0.7425, 0.7569, 0.0923], ["As", 0.1195, 0.3842, 0.05], ["As", 0.3701, 0.1078, 0.0444], ["As", 0.1026, 0.8673, 0.0421], ["As", 0.3948, 0.6354, 0.0358], ["As", 0.6035, 0.3804, 0.0389], ["As", 0.9022, 0.1306, 0.0433], ["As", 0.6085, 0.8731, 0.0463], ["As", 0.8725, 0.6255, 0.0509], ["Al", 0.0365, 0.2504, 0.0022], ["In", 0.2126, 0.0111, 0.9944], ["Al", 0.9772, 0.7366, 0.0005], ["In", 0.2676, 0.4773, 0.0006], ["Al", 0.4689, 0.2467, 0.0021], ["In", 0.7884, 0.9638, 0.0131], ["Al", 0.5041, 0.7664, 0.9822], ["In", 0.7134, 0.5518, 0.0023], ["O", 0.9671, 0.3323, 0.9672], ["Si", 0.7576, 0.6465, 0.7501], ["O", 0.8937, 0.7081, 0.6413], ["N", 0.5818, 0.1008, 0.6412], ["O", 0.6872, 0.3451, 0.7814], ["N", 0.3868, 0.2712, 0.6594], ["Ta", 0.7425, 0.7936, 0.9369], ["Ta", 0.8083, 0.3828, 0.7455], ["O", 0.715, 0.8226, 0.5971], ["O", 0.8036, 0.724, 0.712], ["O", 0.4068, 0.457, 0.4734], ["N", 0.5003, 0.2774, 0.8231], ["O", 0.1722, 0.4151, 0.9452], ["O", 0.2168, 0.7479, 0.5861], ["O", 0.472, 0.9152, 0.9697], ["Ta", 0.1414, 0.9838, 0.6962], ["Ta", 0.4161, 0.1113, 0.659], ["O", 0.3294, 0.9183, 0.5439], ["Ta", 0.2237, 0.2813, 0.6756], ["O", 0.1246, 0.2434, 0.634], ["O", 0.8413, 0.5475, 0.7728], ["N", 0.9804, 0.8917, 0.6096], ["O", 0.8616, 0.2269, 0.7545], ["O", 0.8135, 0.4312, 0.62], ["Ta", 0.2989, 0.8837, 0.6041], ["Ta", 0.5087, 0.2542, 0.8768], ["O", 0.1707, 0.3404, 0.7271], ["Ta", 0.0686, 0.7353, 0.614], ["Ta", 0.6259, 0.9619, 0.8532], ["O", 0.4861, 0.4303, 0.7572], ["O", 0.8349, 0.5122, 0.9585], ["O", 0.042, 0.6178, 0.9765], ["O", 0.1485, 0.2749, 0.8025], ["O", 0.0633, 0.5648, 0.4876], ["Ta", 0.9818, 0.9308, 0.5501], ["O", 0.7079, 0.0793, 0.8207], ["O", 0.4407, 0.7096, 0.9387], ["Si", 0.5355, 0.5128, 0.7221], ["O", 0.3365, 0.0526, 0.6111], ["O", 0.1558, 0.9524, 0.7546], ["O", 0.4708, 0.6363, 0.7155], ["Ta", 0.5782, 0.1403, 0.5114], ["Ta", 0.8095, 0.091, 0.7786], ["N", 0.7913, 0.9488, 0.6641], ["O", 0.1564, 0.1893, 0.9794], ["O", 0.9778, 0.102, 0.5845], ["N", 0.6744, 0.5432, 0.7304], ["N", 0.6568, 0.0622, 0.562], ["Ta", 0.786, 0.3784, 0.5173], ["O", 0.0439, 0.6166, 0.5769], ["O", 0.0486, 0.7993, 0.5309], ["O", 0.525, 0.8348, 0.5549], ["Ta", 0.2369, 0.0261, 0.9009], ["O", 0.8637, 0.441, 0.4752], ["O", 0.7592, 0.7414, 0.7863], ["Ta", 0.9845, 0.4843, 0.9506], ["Ta", 0.3529, 0.4004, 0.5216], ["N", 0.9038, 0.5205, 0.6978], ["O", 0.5877, 0.6055, 0.8927], ["Ta", 0.4085, 0.791, 0.5147], ["Ta", 0.4017, 0.4417, 0.6362], ["O", 0.6201, 0.5737, 0.461], ["Ta", 0.1404, 0.6382, 0.5283], ["O", 0.4136, 0.8205, 0.6338], ["N", 0.5987, 0.842, 0.6796], ["Si", 0.9347, 0.9445, 0.6573], ["Si", 0.1204, 0.3757, 0.7705], ["N", 0.608, 0.8392, 0.8991], ["N", 0.2613, 0.7192, 0.5017], ["O", 0.8729, 0.8272, 0.977], ["O", 0.2028, 0.0677, 0.4748], ["O", 0.8829, 0.9487, 0.7749], ["O", 0.5539, 0.1598, 0.9705], ["N", 0.1592, 0.9473, 0.938], ["N", 0.2431, 0.1117, 0.6864], ["O", 0.1745, 0.0244, 0.8322], ["Ta", 0.0215, 0.2063, 0.536], ["O", 0.237, 0.5014, 0.5369], ["Ta", 0.8841, 0.8217, 0.8123], ["O", 0.7991, 0.8858, 0.8516], ["O", 0.6079, 0.3765, 0.8915], ["N", 0.886, 0.3119, 0.5573], ["O", 0.0176, 0.6882, 0.7523], ["N", 0.6562, 0.7091, 0.9723], ["Ta", 0.0008, 0.5726, 0.7888], ["O", 0.5189, 0.4493, 0.6781], ["O", 0.7008, 0.717, 0.5096], ["O", 0.5802, 0.4947, 0.8244], ["Si", 0.5682, 0.3791, 0.5589], ["N", 0.6494, 0.6371, 0.6495], ["O", 0.0488, 0.8522, 0.8168], ["O", 0.9826, 0.4031, 0.7705], ["N", 0.1886, 0.9156, 0.6457], ["O", 0.7047, 0.0555, 0.7368], ["O", 0.4867, 0.6395, 0.5198], ["O", 0.1586, 0.9804, 0.5682], ["O", 0.5147, 0.3019, 0.5211], ["O", 0.9449, 0.133, 0.825], ["Si", 0.6664, 0.1485, 0.6033], ["O", 0.3594, 0.3245, 0.9785], ["N", 0.7451, 0.3533, 0.6949], ["O", 0.9784, 0.5142, 0.8943], ["Ta", 0.6712, 0.8989, 0.5468], ["Ta", 0.2642, 0.0749, 0.5289], ["Si", 0.6369, 0.4983, 0.8687], ["Ta", 0.9724, 0.6742, 0.6934], ["O", 0.3307, 0.1157, 0.9354], ["O", 0.4274, 0.7288, 0.8579], ["Ta", 0.7418, 0.7821, 0.6503], ["N", 0.657, 0.2915, 0.5842], ["O", 0.2814, 0.8403, 0.8083], ["N", 0.556, 0.0861, 0.8877], ["N", 0.658, 0.4805, 0.5358], ["O", 0.8338, 0.9014, 0.5338], ["Ta", 0.7643, 0.4964, 0.6706], ["O", 0.7735, 0.5129, 0.8642], ["Ta", 0.2443, 0.2715, 0.9346], ["O", 0.7943, 0.1841, 0.6215], ["N", 0.1466, 0.1869, 0.8915], ["N", 0.5733, 0.1232, 0.4551], ["O", 0.4227, 0.1033, 0.5237], ["Si", 0.1643, 0.9095, 0.8008], ["Ta", 0.5064, 0.7032, 0.6645], ["N", 0.172, 0.1857, 0.5593], ["O", 0.7216, 0.2458, 0.4968], ["Ta", 0.6411, 0.9996, 0.687], ["N", 0.1057, 0.6642, 0.6628], ["O", 0.2496, 0.4344, 0.6507], ["N", 0.9423, 0.6571, 0.834], ["N", 0.4386, 0.4156, 0.578], ["O", 0.3436, 0.9252, 0.877], ["N", 0.019, 0.0614, 0.667], ["Si", 0.5104, 0.7205, 0.8973], ["O", 0.0412, 0.3119, 0.494], ["O", 0.835, 0.6954, 0.9055], ["Si", 0.5596, 0.383, 0.7958], ["O", 0.9952, 0.8602, 0.6922], ["Si", 0.8004, 0.3087, 0.5996], ["O", 0.2879, 0.2702, 0.5003], ["Si", 0.6165, 0.6062, 0.5102], ["Ta", 0.092, 0.1634, 0.8376], ["Ta", 0.5609, 0.0222, 0.9433], ["O", 0.3645, 0.3034, 0.8955], ["Si", 0.879, 0.5958, 0.875], ["O", 0.4781, 0.0365, 0.7038], ["Si", 0.3912, 0.8515, 0.8389], ["O", 0.407, 0.6012, 0.6339], ["N", 0.9974, 0.0622, 0.5077], ["N", 0.4258, 0.8644, 0.4653], ["Ta", 0.1143, 0.085, 0.6145], ["N", 0.5123, 0.9124, 0.8214], ["O", 0.621, 0.9574, 0.4953], ["O", 0.1511, 0.5005, 0.7895], ["O", 0.7126, 0.9683, 0.9525]]}, "definitions": "The barrier for holes is the channel's valence edge less the insulator's, and that for electrons is the insulator's conduction edge less the channel's. By our own rule, the glass's valence edge passes over one filled level for every 20 anions, which in oxides usually puts it 0.2 to 0.7 eV under the highest, and with nitrogen can put it further. Its conduction edge passes over up to as many empty levels that are spread over fewer than ten atoms.", "run_times": ["r²SCAN and HSE06 on the channel's crystal in our DFT code (8 atoms): 322 s on 16 vCPUs (Intel Xeon).", "melt, quench and vibrations of the glass with PET-MAD, 6 runs (104 atoms): 2,142 to 2,829 s each on 4 vCPUs (AMD EPYC).", "r²SCAN relaxation of the glass in our DFT code, 6 runs (104 atoms): 184 to 1,040 s each on 16 vCPUs (AMD EPYC, Intel Xeon).", "levels of the glass in our DFT code, once with HSE06 and twice with dielectric-dependent PBE0, 6 runs (104 atoms): 223 to 390 s each on 16 vCPUs (AMD EPYC, Intel Xeon).", "melt and quench of the insulator on the channel with PET-MAD, 10 runs (242 atoms): 664 to 1,554 s each on 16 vCPUs (AMD EPYC, Intel Xeon).", "r²SCAN relaxation of the stack in our DFT code, 10 runs (242 atoms): 220 to 844 s each on 16 vCPUs (AMD EPYC, Intel Xeon)."]}